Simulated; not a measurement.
{"formula": "Cr2AlC", "space_group": "R-3m", "property": "phonon spectrum", "method": {"name": "harmonic phonons by finite displacements in r²SCAN", "program": "The DFT code for the forces and phonopy 4.13 for the interpolation, with our own scripts for the force constants and sums", "known_error": "In our tests on crystals that r²SCAN makes magnetic metals, the highest optical frequency at Γ, without any longitudinal shift, was typically 4% from the measured one and at worst 19% (12 crystals), but it gave a stable ferromagnet (hcp Co) a large imaginary mode in two programs."}, "notes": ["The force constants are from frozen waves at 8 distinct wavevectors, on a superlattice that is at least 11 Å across.", "The electrons are smeared by 0.15 eV, which weakens any anomaly that comes from the Fermi surface.", "The sums over the modes are given whether or not the crystal survives to each temperature, and leave out anharmonicity, thermal expansion, the electrons' part and the spins' part.", "The k-points can move a metal's low modes far: in our tests a denser mesh raised one by half in one metal, and made a large imaginary one real in another.", "An instability that the Fermi surface causes between the calculated wavevectors could be missed, as could a weak one to a uniform strain.", "The Debye temperature is that of a Debye spectrum with the same mean frequency, and can lie far from the usual one, which rests on the sound waves.", "The dispersion's lines are in the reciprocal axes of the conventional cell, and run from Γ up to the wave that doubles the primitive cell. A point with * is interpolated, which is least sure for the lowest branches, and can make a real mode imaginary.", "Wavevectors q are in the reciprocal axes of the conventional cell.", "The remaining notes are on the crystal's structure and ground state.", "r²SCAN puts the magnetic metals Cr, Fe and Co too low in energy beside many of their compounds, so one that has been made can seem unstable, most of all where that element is among its competing phases.", "r²SCAN can give a metal moments that are too large, or that the real one lacks, and can choose the wrong order."], "caution": "The crystal's structure or ground state is in some doubt; see the notes after the results.", "values": {"has_imaginary_modes": false, "highest_frequency_cm-1": 705, "optical_frequencies_at_gamma_cm-1": [171, 171, 246, 246, 292, 325, 581, 704, 704], "frequencies_at_zone_boundary_cm-1": {"q = (0, 0, 3/2)": [82, 82, 147, 147, 162, 219, 248, 248, 354, 613, 705, 705], "q = (1/2, 0, 1/2)": [183, 187, 229, 229, 242, 285, 291, 306, 364, 562, 692, 699], "q = (0, 1/2, 1)": [185, 193, 225, 231, 239, 257, 306, 317, 363, 563, 689, 698]}, "dispersion_cm-1": {"(ζ, 0, 0)": {"ζ = 0": [0, 0, 0, 171, 171, 246, 246, 292, 325, 581, 704, 704], "ζ = 3/8*": [179, 182, 207, 221, 248, 263, 283, 315, 349, 569, 686, 700], "ζ = 3/4": [132, 136, 190, 196, 239, 250, 256, 300, 334, 576, 688, 702], "ζ = 9/8*": [100, 103, 145, 156, 182, 242, 249, 266, 347, 598, 698, 704], "ζ = 3/2": [185, 193, 225, 231, 239, 257, 306, 317, 363, 563, 689, 698]}, "(ζ, ζ, 0)": {"ζ = 0": [0, 0, 0, 171, 171, 246, 246, 292, 325, 581, 704, 704], "ζ = 1/6*": [129, 172, 199, 216, 242, 249, 258, 322, 326, 571, 688, 694], "ζ = 1/4": [189, 212, 227, 233, 259, 259, 288, 321, 337, 539, 681, 686], "ζ = 1/3*": [217, 220, 223, 253, 258, 276, 285, 315, 336, 520, 676, 679], "ζ = 1/2": [185, 193, 225, 231, 239, 257, 306, 317, 363, 563, 689, 698]}, "(0, 0, ζ)": {"ζ = 0": [0, 0, 0, 171, 171, 246, 246, 292, 325, 581, 704, 704], "ζ = 3/8*": [28, 28, 52, 169, 169, 247, 247, 281, 333, 586, 704, 704], "ζ = 3/4*": [53, 53, 100, 161, 161, 247, 247, 260, 344, 597, 705, 705], "ζ = 9/8*": [73, 73, 141, 152, 152, 235, 248, 248, 351, 608, 705, 705], "ζ = 3/2": [82, 82, 147, 147, 162, 219, 248, 248, 354, 613, 705, 705]}}, "density_of_states": {"bin_width_cm-1": 40, "percent_of_modes": [0, 1, 2, 4, 13, 16, 18, 12, 9, 0, 0, 0, 0, 4, 5, 0, 1, 16]}, "mean_frequency_cm-1": 343, "mean_frequency_by_element_cm-1": {"Cr": 258, "Al": 240, "C": 614}, "debye_temperature_of_the_mean_frequency_K": 658, "widest_gap_cm-1": 156, "branch_groups": [{"branches": 9, "range_cm-1": [0, 364], "kinetic_energy_percent": {"Cr": 64, "Al": 33}}, {"branches": 1, "range_cm-1": [520, 613], "kinetic_energy_percent": {"C": 89, "Cr": 11}}, {"branches": 2, "range_cm-1": [674, 705], "kinetic_energy_percent": {"C": 94}}], "zero_point_energy_meV_per_atom": 63.8, "vibrational_free_energy_meV_per_atom": {"50 K": 64, "100 K": 63, "200 K": 55, "298 K": 39, "600 K": -46, "1000 K": -215}, "vibrational_entropy_J_per_K_mol_atoms": {"50 K": 0.5, "100 K": 3.5, "200 K": 11.8, "298 K": 18.9, "600 K": 34.1, "1000 K": 46.3}, "isochoric_heat_capacity_J_per_K_mol_atoms": {"50 K": 1.7, "100 K": 7.9, "200 K": 15.9, "298 K": 19.6, "600 K": 23.3, "1000 K": 24.3}, "isochoric_specific_heat_at_298_K_J_per_g_K": 0.548, "mean_on_site_force_constant_N_per_m": {"Cr": 234, "Al": 98, "C": 280}, "rms_displacement_along_one_axis_at_298_K_Å": {"Cr": 0.061, "Al": 0.081, "C": 0.066}, "rms_displacement_along_one_axis_at_0_K_Å": {"Cr": 0.038, "Al": 0.053, "C": 0.051}, "rms_displacement_by_axis_at_298_K_Å": {"Cr": {"c": 0.061, "perpendicular to c": 0.06}, "Al": {"c": 0.067, "perpendicular to c": 0.087}, "C": {"c": 0.072, "perpendicular to c": 0.063}}}, "measured": ["Measured on Cr2AlC (211 MAX phase, P63/mmc): Debye temperature 648 K (calorimetric).", "Measured on Cr2AlC (211 MAX phase, P63/mmc): Debye temperature 673 K (calorimetric).", "Measured on Cr2AlC (P63/mmc): heat capacity 84 J/(mol K) (ceramic, 298 K)."], "structure": {"cell": {"a": 2.922, "c": 19.261}, "sites": [["Cr", "6c", 0, 0, 0.2218], ["Al", "3a", 0, 0, 0], ["C", "3b", 0, 0, 0.5]], "relaxed_in": "r²SCAN", "starting_structure": "a calculated one from the Alexandria database"}, "ground_state": {"method": "r²SCAN", "program": "dft", "energy_above_hull_meV_per_atom": 55, "magnetic_order": "antiferromagnetic"}, "notes_on_the_results": {"notes": ["The zone's boundary is listed only where a wave doubles the cell. The softest mode there has 90% of its kinetic energy on Cr and 10% on C, and moves the atoms mostly perpendicular to c.", "The forces are those of its calculated antiferromagnetic order at 0 K.", "The remaining notes are on the crystal's structure and ground state.", "The crystal lies 55 meV per atom above another structure of this formula, one from the Materials Project in space group P6_3/mmc."]}, "run_times": {"this_property": ["r²SCAN single point, 34 runs (spin-polarised): from 6 s (8 atoms, 1,600 k-points) to 6.3 min (32 atoms, 400 k-points) on 16 vCPUs, summing to 72 min.", "phonopy, phonon spectrum and thermal properties from given force constants (4 atoms): 1 s on 4 vCPUs (AMD EPYC).", "phonopy, phonon density of states from given force constants (4 atoms): 1 s on 4 vCPUs (AMD EPYC).", "phonopy, phonon dispersion from given force constants (4 atoms): 1 s on 4 vCPUs (AMD EPYC).", "Together these used 19 vCPU-hours."]}}